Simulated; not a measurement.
{"formula": "Rb2NiMnSe4", "space_group": "Fddd", "property": "magnetic ground state among collinear orders", "method": {"name": "r²SCAN+rVV10", "program": "dft", "known_error": "On metals of V to Ni other than oxides and halides in our tests, it told rightly whether a magnet has a net moment or is an antiferromagnet in 82 of 96, made strong magnets' net moments 14% too large on average, and gave moments to 13 of 22 that have no magnetic order. Its competing phases and elements may have used any of our builds. Put on one zero, their energies agreed within 0.13 meV per atom in nine of ten, but about one magnetic run in fifty ended in another state."}, "notes": ["The moments are spins alone, and a site's is that within a sphere whose radius is about 0.4 of its atom's shortest bond.", "Plain r²SCAN's moments in the antiferromagnetic metals that we tested were about right where the measured ones are large, but 1 to 2 μB too high where those are about 2 μB or less. Plain r²SCAN also gives moments, small or large, to many metals that have no magnetic order.", "Without a U, r²SCAN+rVV10 can turn an insulating sulfide or selenide with moments into a metal, as r²SCAN did GaV₄S₈ in our tests, though most such metals had no gap in HSE06 either."], "caution": "Some of these results are doubtful; see the notes after them.", "values": {"magnetic_order": "antiferromagnetic", "kind_of_order_is_decided_in_this_method": true, "net_moment_μB_per_formula_unit": 0.0, "site_moments_μB": {"Ni": [1.18, -1.18], "Mn": [3.23, -3.23], "Se": [0.15, -0.15]}, "list_of_orders": [{"order": "the ground state's order (spins opposed in all of the Mn–Ni pairs at 2.86 Å, all at 6.64 Å, all of the Ni–Ni pairs at 7.00 Å and none of the Mn–Ni pairs at 7.00 Å)", "energy_meV_per_magnetic_atom": -16.4}, {"order": "spins opposed in all of the Mn–Ni pairs at 2.86 Å, all at 6.64 Å, half of the Ni–Ni pairs at 7.00 Å and half of the Mn–Ni pairs at 7.00 Å", "energy_meV_per_magnetic_atom": -9.3}, {"order": "spins opposed in all of the Mn–Ni pairs at 2.86 Å, none at 6.64 Å, half of the Ni–Ni pairs at 7.00 Å and half of the Mn–Ni pairs at 7.00 Å", "energy_meV_per_magnetic_atom": -5.9}, {"order": "Mn opposed to Ni (spins opposed in all of the Mn–Ni pairs at 2.86 Å, all at 6.64 Å, none of the Ni–Ni pairs at 7.00 Å and all of the Mn–Ni pairs at 7.00 Å)", "energy_meV_per_magnetic_atom": 0}]}, "structure": {"origin_choice": 2, "cell": {"a": 5.713, "b": 13.384, "c": 23.712}, "sites": [["Rb", "16g", 0.125, 0.125, 0.305], ["Ni", "8a", 0.125, 0.125, 0.125], ["Mn", "8b", 0.125, 0.125, 0.625], ["Se", "32h", 0.1277, 0.2784, 0.8193]], "relaxed_in": "r²SCAN+rVV10", "starting_structure": "a calculated one from the Alexandria database"}, "ground_state": {"method": "r²SCAN+rVV10", "program": "dft", "energy_above_hull_meV_per_atom": 65}, "notes_on_the_results": {"notes": ["By their coarse meshes of k-points, the list's energies can be several meV off.", "Spins are opposed in all of the Mn–Ni pairs at 2.86 Å. The spins form (111) layers 1.3 Å apart, two up and two down.", "This is the lowest state found from 14 collinear starts. The list's distances and energies, per Ni or Mn atom, are from rougher runs with fewer k-points, on the structure relaxed from parallel spins. With the two compared states relaxed and with the full k-points, this state lies 18.6 meV per Ni or Mn atom below the state that parallel spins led to. Some spins of a parallel start turned over by themselves, so there is no relaxed parallel state to compare with. The list leaves out further states, from +116 up."]}}